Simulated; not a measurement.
{"formula": "RuPd2Pt", "space_group": "P4mm", "property": "band gap", "method": {"name": "HSE06, without phonons or spin–orbit coupling", "program": "dft", "known_error": "In our tests HSE06 closed several narrow gaps, of up to 0.3 eV, and an optical one of 0.75 eV. A zero can also be false where the real crystal has a lower symmetry."}, "structure": {"cell": {"a": 2.742, "c": 7.778}, "sites": [["Ru", "1a", 0, 0, 0], ["Pd", "1a", 0, 0, 0.5001], ["Pd", "1b", 0.5, 0.5, 0.76], ["Pt", "1b", 0.5, 0.5, 0.2379]], "relaxed_in": "r²SCAN", "starting_structure": "a calculated one from the Alexandria database"}, "values": {"band_gap_eV": 0.0, "band_gap_with_spin_orbit_eV": null}, "ground_state": {"method": "r²SCAN", "program": "dft", "energy_above_hull_meV_per_atom": 62, "band_gap_eV": 0.0, "band_gap_with_spin_orbit_eV": 0.0, "magnetic_order": "none"}, "notes_on_the_results": {"notes": ["HSE06 with spin–orbit coupling wasn't run, since so plain a metal would have no gap with it either."]}, "run_times": {"this_property": ["HSE06 single point with band energies (4 atoms, 288 k-points, bands at 10 k-points): 20 s on 16 vCPUs (AMD EPYC)."]}}